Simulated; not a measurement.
{"formula": "ZnP2", "space_group": "P4_32_12", "property": "effective masses", "method": {"name": "r²SCAN without spin–orbit coupling or phonons, as the bare bands' conductivity masses, averaged over each edge's carriers at 300 K", "program": "The DFT code and BoltzTraP2 26.3.1", "known_error": "In our tests against HSE06 with spin–orbit coupling, r²SCAN's mean masses were 8% off for the electrons of 12 semiconductors and 13% off for the holes of nine, which were mostly too light."}, "notes": ["A carrier's mass is the harmonic mean over directions.", "The distance to the next band is the least at one k-point, among the states within 0.1 eV of the edge.", "Coordinates of k are in the reciprocal axes of the conventional cell.", "The remaining notes are on the crystal's structure and ground state.", "The gap in r²SCAN is typically 20 to 30% too narrow, by our tests."], "values": {"electron_mass_mₑ": 0.95, "electron_masses_by_direction_mₑ": {"in the ab plane": 0.98, "along c": 0.9}, "electron_density_of_states_mass_mₑ": 1.6, "effective_density_of_conduction_states_at_300_K_per_cm3": 5.1e+19, "conduction_bottom_at": "Γ", "distance_to_the_next_conduction_band_eV": 0.03, "hole_mass_mₑ": 0.61, "hole_masses_by_direction_mₑ": {"in the ab plane": 0.84, "along c": 0.39}, "hole_density_of_states_mass_mₑ": 1.9, "effective_density_of_valence_states_at_300_K_per_cm3": 6.7e+19, "valence_top_at": "near k = (0.37, 0.37, 0)", "distance_to_the_next_valence_band_eV": 0.0}, "measured": ["Measured on ZnP2 (P21/c): hole mass 4.27 m_e (along a, exciton reflectivity and transmission spectra)."], "structure": {"cell": {"a": 5.059, "c": 18.43}, "sites": [["Zn", "8b", 0.1373, 0.3456, 0.1991], ["P", "8b", 0.0087, 0.0178, 0.374], ["P", "8b", 0.1808, 0.6967, 0.441]], "relaxed_in": "r²SCAN", "starting_structure": "a measured one from the Crystallography Open Database"}, "ground_state": {"method": "r²SCAN", "program": "dft", "energy_above_hull_meV_per_atom": 0, "magnetic_order": "none"}, "run_times": {"this_property": ["r²SCAN single point with band energies, 6 runs (24 atoms, 32 k-points): from 26 s (bands at 24 k-points) to 3.2 min (bands at 320 k-points) on 16 vCPUs, summing to 13 min.", "r²SCAN single point with band energies (24 atoms, 32 k-points, bands at 1 k-point): 21 s on 4 vCPUs (Intel Xeon).", "BoltzTraP2, band interpolation and Boltzmann transport (24 atoms, 8 bands, 610 irreducible k-points): 15 s on 4 vCPUs (AMD EPYC).", "Together these used 3.5 vCPU-hours."]}}